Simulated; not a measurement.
{"formula": "AlNb4Te8", "space_group": "R3m", "property": "band gap", "method": {"name": "HSE06, without phonons or spin–orbit coupling", "program": "dft", "known_error": "In our one test on a magnet of a 4d or 5d metal HSE06's gap was about 2 eV wider than the measured one, and in 44 magnetic insulators of 3d metals it missed by 0.7 eV on average."}, "notes": ["The least direct gap is taken within one spin.", "Spin–orbit coupling, which is left out, may narrow this gap.", "In our tests on 257 tellurides, it took 0.2 eV off the gap in the median, and up to 0.6.", "HSE06's band edges were sought on its k-mesh, at points where the ground state's bands lie at or near their edges, and where its own levels pointed to a narrower gap. So a place that symmetry doesn't fix is usually taken from those bands, and is only rough.", "An atomic sphere holds only a third to three quarters of a 4d or 5d ion's spin.", "Coordinates of k are in the reciprocal axes of the conventional cell.", "The remaining notes are on the crystal's structure and ground state.", "r²SCAN+rVV10 can choose the wrong magnetic order, or give one to a crystal that really has none."], "caution": "Some of these results are doubtful; see the notes after them.", "structure": {"cell": {"a": 7.867, "c": 19.716}, "sites": [["Al", "3a", 0, 0, 0], ["Nb", "3a", 0, 0, 0.3898], ["Nb", "9b", 0.2045, 0.7955, 0.1976], ["Te", "3a", 0, 0, 0.1333], ["Te", "3a", 0, 0, 0.6357], ["Te", "9b", 0.179, 0.821, 0.9494], ["Te", "9b", 0.1801, 0.8199, 0.4485]], "relaxed_in": "r²SCAN+rVV10", "starting_structure": "a calculated one, made by putting other elements into a structure from the Materials Project or the Crystallography Open Database and relaxing it with the learned potential PET-OMat"}, "values": {"band_gap_eV": 0.72, "gap_type": "between opposite spins", "valence_top_at": "near k = (0.14, 0, 0.74)", "conduction_bottom_at": "zone-boundary point k = (0, 0.5, 1)", "least_direct_gap_eV": 0.86, "least_direct_gap_at": "zone-boundary point k = (0, 0.5, 1)", "band_gap_with_spin_orbit_eV": null, "sizes_of_the_largest_moments_within_atomic_spheres_μB": {"Nb": 0.67}}, "ground_state": {"method": "r²SCAN+rVV10", "program": "dft", "energy_above_hull_meV_per_atom": 8, "band_gap_eV": 0.28, "band_gap_with_spin_orbit_eV": 0.25, "magnetic_order": "ferromagnetic"}, "notes_on_the_results": {"notes": ["The valence top is in the majority spin, and the conduction bottom in the other.", "HSE06 can hold up moments and open a false gap in a compound of a 4d or 5d metal that is really a metal, as many ruthenates and molybdates are.", "HSE06 with spin–orbit coupling isn't set up here for magnets. The change that the coupling makes in r²SCAN+rVV10 would leave a gap of 0.69 eV, but what it does to this partly filled shell there needn't hold in HSE06.", "The remaining notes are on the crystal's structure and ground state.", "The crystal's relaxation began in space group F-43m with 13 atoms in the primitive cell, and didn't keep that symmetry.", "Calculated moments can open a gap as narrow as this crystal's in one that is really a metal, as r²SCAN's do in TaSe₂, though a real gap may also be wider."]}, "run_times": {"this_property": ["HSE06 single point with band energies, 3 runs (13 atoms, 3×3×3 k-mesh, bands at 5 k-points, spin-polarised): 1.7 to 2.4 min each on 16 vCPUs, summing to 6.0 min.", "PBEsol+U single point (13 atoms, 2×2×2 k-mesh, spin-polarised): 9 s on 4 vCPUs (Intel Xeon 6975P-C).", "PBEsol+U search for the lowest filling of the orbitals (13 atoms, 2×2×2 k-mesh, spin-polarised, light settings): 6.3 min on 4 vCPUs (Intel Xeon 6975P-C).", "PBEsol+U single point (13 atoms, 2×2×2 k-mesh, spin-polarised): 17 s on 4 vCPUs (AMD EPYC 9R45).", "Together these used 2.1 vCPU-hours."]}}